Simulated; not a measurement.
{"material": "amorphous Ta₀.₉Al₀.₁O₁.₇₅N₀.₄₄ on Si", "family": "amorphous insulators on silicon, germanium and other cubic channels", "design": {"channel": "Si", "host": "Ta", "guest": "Al", "share": 0.1, "nitrogen": 0.2}, "what": "one periodic stack of amorphous Ta₀.₉Al₀.₁O₁.₇₅N₀.₄₄ and Si(001), with two interfaces", "formula": "Al4Ta33N19O76Si88", "method": "A stack is periodic, with two abrupt interfaces on Si(001), and has no native oxide, interlayer, hydrogen or fixed charge. The insulator has just enough extra anions to take the electrons of the faces' cut bonds. The insulator was melted and quenched between the faces by the learned potential PET-MAD, with every mass set to 25 u, under restraints that keep the channel whole, its back bonds free of anions, the anions apart and the film unpolarised. Then r²SCAN relaxed it for up to about eight steps at one k-point, with the channel's inner planes held, and lined up the two sides by the potentials at their atoms. The insulator's edges are medians over 6 cells of the glass alone, which PET-MAD quenched and r²SCAN relaxed. They are from PBE0 with 1/ε∞ of exact exchange, in one snapshot of PET-MAD's zero-point and 300 K vibrations. The channel's edges are HSE06's at r²SCAN's lattice, with the valence edge raised as spin–orbit coupling raises r²SCAN's. The code is our DFT code, but for the channel's lattice and spin–orbit shift and the glass's ε∞, which are VASP's.", "check_against_measurements": {"summary": "This method failed its check, against internal photoemission from one group on 12 channels and photoemission from seven groups on silicon. Between channels, a change in the insulator's conduction edge over the channel's valence edge was 0.68 eV off (root mean square), where 0.5 was allowed and predicting no change gives 0.70. A change of insulator was 0.69 eV off for electrons, against 0.64, and 0.87 for holes, against 0.92. Without silica, both were about twice as far off as predicting no change. Against internal photoemission, the conduction edges of insulators other than silica lay 0.5 eV too low on silicon, on average, and 0.5 eV too high on germanium. Barriers for holes were 0.7 eV too high on average, and Al₂O₃'s and HfO₂'s on silicon 0.9 to 2.3 eV too high. Nine of the alloy channels weren't compared, SiGe among them. The channel's gap, which the barrier for electrons subtracts, is unchecked, as are the density, the permittivity and the bonds.", "properties": {}}, "caveats": ["The potential feels no long-range field, and it sets where the ions near the interface end up, and so the interface's dipole. Melting eight pairs again in r²SCAN moved their mean barriers by up to 0.7 eV, and the standard errors leave that out.", "A stack has a gap if r²SCAN gives it over 0.3 eV at its one k-point. The others are averaged in, and the mean is unsound if they are the majority.", "By our own rule, a cell is partly crystallised if its cations' strongest Bragg peak is over half a perfect crystal's. Glassy ones have 0.15 to 0.4 of it, and some lie between.", "The hybrid's gaps of these glasses can miss those of real films by about 2 eV either way. Silica's is 9.9 eV against a measured 8.9 (Afanas'ev and Stesmans, 2000)."], "against_photoemission": "This very pair wasn't compared. In the check's Ta₂O₅ on Si, the barrier for holes is 0.53 eV above one group's measured value. Nitrogen moves the valence edge, and this design may miss by another amount.", "this_stack": {"electron_barrier_ev": 0.467, "hole_barrier_ev": 2.758, "r2scan_gap_at_one_k_point_ev": 0.521}, "mean_of_all_stacks": {"electron_barrier_ev": 0.437, "hole_barrier_ev": 2.794, "percent_with_a_gap": 80.0}, "partly_crystallised": false, "strongest_bragg_peak_of_the_cations": 0.191, "mean_atom_of_the_channel_faces": {"bonds_to_insulator_anions": 2.0, "bonds_to_insulator_cations": 0.0, "bonds_along_the_face": 0.0, "share_with_under_four_bonds": 0.0}, "largest_force_left_ev_angstrom": 0.06, "quench_ps": 13.8, "structure_from_learned_potential": {"lattice_angstrom": [[10.88, 0.0, 0.0], [0.0, 10.88, 0.0], [0.0, 0.0, 31.94]], "sites_fractional": [["Si", 0.0187, 0.0289, 0.4286], ["Si", 0.2351, 0.2297, 0.4225], ["Si", 0.9612, 0.4732, 0.4296], ["Si", 0.2584, 0.7631, 0.4242], ["Si", 0.4734, 0.9633, 0.4287], ["Si", 0.7719, 0.2539, 0.4241], ["Si", 0.5265, 0.5206, 0.422], ["Si", 0.7208, 0.7405, 0.4299], ["Si", 0.1212, 0.3804, 0.3864], ["Si", 0.3812, 0.1194, 0.3846], ["Si", 0.1156, 0.8751, 0.3851], ["Si", 0.3752, 0.6247, 0.383], ["Si", 0.6302, 0.3706, 0.3827], ["Si", 0.8827, 0.1253, 0.3807], ["Si", 0.6195, 0.8723, 0.3832], ["Si", 0.8677, 0.6271, 0.3868], ["Si", 0.0045, 0.2543, 0.3402], ["Si", 0.2485, 0.9977, 0.3419], ["Si", 0.9954, 0.7473, 0.3425], ["Si", 0.2478, 0.4998, 0.3419], ["Si", 0.5008, 0.2482, 0.3414], ["Si", 0.749, 0.9992, 0.3417], ["Si", 0.498, 0.7495, 0.3398], ["Si", 0.7518, 0.5007, 0.3409], ["Si", 0.125, 0.125, 0.298], ["Si", 0.375, 0.375, 0.298], ["Si", 0.125, 0.625, 0.298], ["Si", 0.375, 0.875, 0.298], ["Si", 0.625, 0.125, 0.298], ["Si", 0.875, 0.375, 0.298], ["Si", 0.625, 0.625, 0.298], ["Si", 0.875, 0.875, 0.298], ["Si", 0.0, 0.0, 0.2555], ["Si", 0.25, 0.25, 0.2555], ["Si", 0.0, 0.5, 0.2555], ["Si", 0.25, 0.75, 0.2555], ["Si", 0.5, 0.0, 0.2555], ["Si", 0.75, 0.25, 0.2555], ["Si", 0.5, 0.5, 0.2555], ["Si", 0.75, 0.75, 0.2555], ["Si", 0.125, 0.375, 0.2129], ["Si", 0.375, 0.125, 0.2129], ["Si", 0.125, 0.875, 0.2129], ["Si", 0.375, 0.625, 0.2129], ["Si", 0.625, 0.375, 0.2129], ["Si", 0.875, 0.125, 0.2129], ["Si", 0.625, 0.875, 0.2129], ["Si", 0.875, 0.625, 0.2129], ["Si", 0.0, 0.25, 0.1703], ["Si", 0.25, 0.0, 0.1703], ["Si", 0.0, 0.75, 0.1703], ["Si", 0.25, 0.5, 0.1703], ["Si", 0.5, 0.25, 0.1703], ["Si", 0.75, 0.0, 0.1703], ["Si", 0.5, 0.75, 0.1703], ["Si", 0.75, 0.5, 0.1703], ["Si", 0.125, 0.125, 0.1277], ["Si", 0.375, 0.375, 0.1277], ["Si", 0.125, 0.625, 0.1277], ["Si", 0.375, 0.875, 0.1277], ["Si", 0.625, 0.125, 0.1277], ["Si", 0.875, 0.375, 0.1277], ["Si", 0.625, 0.625, 0.1277], ["Si", 0.875, 0.875, 0.1277], ["Si", 0.9989, 0.9967, 0.0839], ["Si", 0.2476, 0.2547, 0.0853], ["Si", 0.9956, 0.5014, 0.0855], ["Si", 0.2488, 0.7545, 0.0836], ["Si", 0.4946, 0.0026, 0.0856], ["Si", 0.751, 0.2511, 0.0849], ["Si", 0.4956, 0.5014, 0.0848], ["Si", 0.7547, 0.7498, 0.0864], ["Si", 0.1165, 0.3761, 0.0432], ["Si", 0.3695, 0.1295, 0.0426], ["Si", 0.1232, 0.8767, 0.0385], ["Si", 0.3723, 0.6271, 0.0411], ["Si", 0.6236, 0.3766, 0.0432], ["Si", 0.8728, 0.1226, 0.042], ["Si", 0.6278, 0.8762, 0.0472], ["Si", 0.8795, 0.6304, 0.0417], ["Si", 0.0107, 0.2321, 0.9997], ["Si", 0.2235, 0.0327, 0.9987], ["Si", 0.0194, 0.7301, 0.9948], ["Si", 0.2204, 0.5201, 0.002], ["Si", 0.5188, 0.2307, 0.0016], ["Si", 0.7203, 0.0204, 0.0024], ["Si", 0.5275, 0.7361, 0.0047], ["Si", 0.7314, 0.5222, 0.0032], ["O", 0.5845, 0.9886, 0.7445], ["Ta", 0.5704, 0.3945, 0.828], ["O", 0.8395, 0.9657, 0.5403], ["O", 0.2034, 0.3658, 0.5561], ["O", 0.4768, 0.5345, 0.9192], ["O", 0.7778, 0.6576, 0.6657], ["O", 0.5039, 0.9896, 0.5929], ["Ta", 0.1183, 0.4831, 0.8496], ["O", 0.9775, 0.5348, 0.4767], ["O", 0.2767, 0.4396, 0.9637], ["O", 0.3187, 0.5845, 0.7427], ["O", 0.4643, 0.3341, 0.8688], ["O", 0.8739, 0.2232, 0.6579], ["N", 0.5963, 0.5901, 0.6145], ["O", 0.8122, 0.9573, 0.6471], ["N", 0.6464, 0.1318, 0.5374], ["O", 0.9164, 0.5579, 0.7254], ["Ta", 0.6778, 0.9288, 0.6058], ["O", 0.2571, 0.2401, 0.8996], ["Al", 0.5263, 0.4245, 0.509], ["O", 0.7292, 0.1392, 0.4559], ["Ta", 0.7525, 0.2664, 0.7688], ["Ta", 0.1639, 0.7438, 0.5254], ["O", 0.8556, 0.2173, 0.876], ["O", 0.6049, 0.8853, 0.815], ["N", 0.1662, 0.3292, 0.8228], ["O", 0.971, 0.0076, 0.4761], ["Al", 0.3577, 0.6371, 0.8963], ["O", 0.9387, 0.2832, 0.9582], ["Ta", 0.0746, 0.4537, 0.5843], ["N", 0.7563, 0.8212, 0.4742], ["O", 0.3323, 0.5202, 0.6204], ["O", 0.2174, 0.1376, 0.6515], ["O", 0.1323, 0.9045, 0.5511], ["Ta", 0.3489, 0.6547, 0.7972], ["Ta", 0.3378, 0.5605, 0.6845], ["O", 0.4719, 0.5115, 0.8041], ["O", 0.9874, 0.7585, 0.5183], ["Ta", 0.4746, 0.4769, 0.5928], ["O", 0.4081, 0.7143, 0.6713], ["O", 0.8155, 0.1242, 0.7974], ["N", 0.8589, 0.3633, 0.4491], ["Ta", 0.0212, 0.0282, 0.5384], ["O", 0.6277, 0.6291, 0.9866], ["O", 0.6018, 0.8383, 0.6446], ["N", 0.9966, 0.4522, 0.8924], ["Ta", 0.0752, 0.2611, 0.7758], ["N", 0.0009, 0.0968, 0.5934], ["O", 0.1171, 0.618, 0.9855], ["Ta", 0.448, 0.8825, 0.8371], ["O", 0.6256, 0.6237, 0.4402], ["O", 0.1441, 0.2522, 0.7233], ["O", 0.6277, 0.8705, 0.5454], ["N", 0.4454, 0.3194, 0.5466], ["Ta", 0.8255, 0.8467, 0.9198], ["O", 0.0137, 0.059, 0.6929], ["Al", 0.6771, 0.8498, 0.7654], ["O", 0.3572, 0.8698, 0.4372], ["O", 0.0058, 0.7921, 0.6807], ["Ta", 0.1966, 0.1437, 0.8524], ["O", 0.2896, 0.7448, 0.926], ["Ta", 0.8647, 0.3664, 0.9116], ["Ta", 0.9896, 0.621, 0.6741], ["Ta", 0.0401, 0.1722, 0.6423], ["O", 0.2905, 0.9905, 0.9571], ["O", 0.7219, 0.4444, 0.7857], ["O", 0.9232, 0.3375, 0.7694], ["Ta", 0.8494, 0.5668, 0.7792], ["O", 0.1547, 0.6056, 0.5581], ["O", 0.3588, 0.1661, 0.7513], ["Ta", 0.3037, 0.2157, 0.6947], ["O", 0.0683, 0.074, 0.8827], ["O", 0.4593, 0.9338, 0.8921], ["N", 0.3723, 0.0911, 0.5429], ["O", 0.6217, 0.127, 0.9895], ["Ta", 0.286, 0.2404, 0.5254], ["O", 0.3121, 0.0325, 0.8368], ["Ta", 0.7112, 0.2676, 0.6518], ["O", 0.3273, 0.3764, 0.6851], ["O", 0.6674, 0.1207, 0.6208], ["O", 0.4668, 0.447, 0.4603], ["O", 0.2921, 0.2718, 0.4678], ["N", 0.7916, 0.5953, 0.5403], ["O", 0.2666, 0.5006, 0.8848], ["O", 0.9478, 0.3854, 0.5512], ["O", 0.7584, 0.9617, 0.9566], ["Ta", 0.906, 0.9294, 0.6928], ["O", 0.4857, 0.5507, 0.5405], ["Al", 0.3769, 0.8745, 0.935], ["O", 0.7187, 0.7168, 0.9044], ["O", 0.1273, 0.1537, 0.5214], ["Ta", 0.4524, 0.9337, 0.5341], ["N", 0.5881, 0.246, 0.7926], ["O", 0.4981, 0.8199, 0.9655], ["O", 0.7808, 0.7148, 0.7878], ["Ta", 0.53, 0.1423, 0.7389], ["O", 0.118, 0.135, 0.986], ["N", 0.9489, 0.7814, 0.9508], ["Ta", 0.7025, 0.0169, 0.4967], ["O", 0.4692, 0.1589, 0.6823], ["O", 0.7861, 0.7797, 0.5918], ["O", 0.4699, 0.284, 0.9566], ["Ta", 0.8177, 0.7701, 0.5287], ["Ta", 0.7703, 0.591, 0.6079], ["O", 0.5531, 0.3193, 0.6172], ["O", 0.9776, 0.5482, 0.816], ["Ta", 0.9183, 0.0849, 0.8456], ["Ta", 0.6526, 0.558, 0.9152], ["O", 0.1998, 0.7109, 0.4685], ["O", 0.133, 0.125, 0.4326], ["O", 0.5175, 0.5221, 0.6914], ["N", 0.0613, 0.1102, 0.805], ["N", 0.5295, 0.9758, 0.4788], ["O", 0.3562, 0.8215, 0.785], ["O", 0.196, 0.624, 0.821], ["O", 0.0812, 0.3422, 0.629], ["N", 0.6867, 0.2396, 0.7143], ["O", 0.767, 0.4173, 0.6284], ["N", 0.9677, 0.5712, 0.6178], ["Ta", 0.8435, 0.4488, 0.5084], ["Ta", 0.526, 0.1724, 0.5758], ["O", 0.8659, 0.9334, 0.8684], ["O", 0.3367, 0.8075, 0.5328], ["N", 0.7645, 0.4727, 0.9527], ["O", 0.6834, 0.3862, 0.5098], ["O", 0.1521, 0.5793, 0.6809], ["N", 0.4307, 0.7089, 0.851], ["Ta", 0.363, 0.3635, 0.9186], ["Ta", 0.585, 0.6784, 0.6773], ["O", 0.6115, 0.7413, 0.7303], ["O", 0.8155, 0.9109, 0.7407], ["N", 0.6998, 0.4479, 0.8724]]}, "structure_after_r2scan": {"lattice_angstrom": [[10.88, 0.0, 0.0], [0.0, 10.88, 0.0], [0.0, 0.0, 31.94]], "sites_fractional": [["Si", 0.0109, 0.0367, 0.428], ["Si", 0.2334, 0.2281, 0.4219], ["Si", 0.963, 0.475, 0.4273], ["Si", 0.2615, 0.7692, 0.4232], ["Si", 0.4779, 0.9646, 0.4274], ["Si", 0.7701, 0.26, 0.4215], ["Si", 0.5258, 0.5254, 0.421], ["Si", 0.7237, 0.7397, 0.428], ["Si", 0.1236, 0.3815, 0.3864], ["Si", 0.381, 0.12, 0.3847], ["Si", 0.1123, 0.8785, 0.3866], ["Si", 0.3747, 0.6288, 0.3825], ["Si", 0.627, 0.3747, 0.3821], ["Si", 0.8807, 0.1303, 0.3789], ["Si", 0.6219, 0.8733, 0.3824], ["Si", 0.8689, 0.627, 0.3857], ["Si", 0.0069, 0.2563, 0.3394], ["Si", 0.2476, 0.9978, 0.3421], ["Si", 0.9968, 0.7489, 0.3422], ["Si", 0.2493, 0.5008, 0.3415], ["Si", 0.5, 0.2488, 0.341], ["Si", 0.7497, 0.0002, 0.3407], ["Si", 0.4991, 0.7506, 0.3391], ["Si", 0.7515, 0.5009, 0.3402], ["Si", 0.125, 0.125, 0.298], ["Si", 0.375, 0.375, 0.298], ["Si", 0.125, 0.625, 0.298], ["Si", 0.375, 0.875, 0.298], ["Si", 0.625, 0.125, 0.298], ["Si", 0.875, 0.375, 0.298], ["Si", 0.625, 0.625, 0.298], ["Si", 0.875, 0.875, 0.298], ["Si", 0.0, 0.0, 0.2555], ["Si", 0.25, 0.25, 0.2555], ["Si", 0.0, 0.5, 0.2555], ["Si", 0.25, 0.75, 0.2555], ["Si", 0.5, 0.0, 0.2555], ["Si", 0.75, 0.25, 0.2555], ["Si", 0.5, 0.5, 0.2555], ["Si", 0.75, 0.75, 0.2555], ["Si", 0.125, 0.375, 0.2129], ["Si", 0.375, 0.125, 0.2129], ["Si", 0.125, 0.875, 0.2129], ["Si", 0.375, 0.625, 0.2129], ["Si", 0.625, 0.375, 0.2129], ["Si", 0.875, 0.125, 0.2129], ["Si", 0.625, 0.875, 0.2129], ["Si", 0.875, 0.625, 0.2129], ["Si", 0.0, 0.25, 0.1703], ["Si", 0.25, 0.0, 0.1703], ["Si", 0.0, 0.75, 0.1703], ["Si", 0.25, 0.5, 0.1703], ["Si", 0.5, 0.25, 0.1703], ["Si", 0.75, 0.0, 0.1703], ["Si", 0.5, 0.75, 0.1703], ["Si", 0.75, 0.5, 0.1703], ["Si", 0.125, 0.125, 0.1277], ["Si", 0.375, 0.375, 0.1277], ["Si", 0.125, 0.625, 0.1277], ["Si", 0.375, 0.875, 0.1277], ["Si", 0.625, 0.125, 0.1277], ["Si", 0.875, 0.375, 0.1277], ["Si", 0.625, 0.625, 0.1277], ["Si", 0.875, 0.875, 0.1277], ["Si", 0.0009, 0.995, 0.0839], ["Si", 0.2496, 0.2527, 0.0853], ["Si", 0.9976, 0.4997, 0.0853], ["Si", 0.251, 0.7521, 0.0836], ["Si", 0.497, 0.0001, 0.0855], ["Si", 0.753, 0.2485, 0.0851], ["Si", 0.4983, 0.4988, 0.0849], ["Si", 0.7561, 0.7483, 0.086], ["Si", 0.1187, 0.3732, 0.0429], ["Si", 0.372, 0.1272, 0.0426], ["Si", 0.1262, 0.8746, 0.0385], ["Si", 0.3748, 0.6229, 0.0411], ["Si", 0.6267, 0.3736, 0.0431], ["Si", 0.8743, 0.1199, 0.0418], ["Si", 0.6279, 0.872, 0.0462], ["Si", 0.882, 0.6289, 0.0412], ["Si", 0.0152, 0.2275, 0.0001], ["Si", 0.2281, 0.0291, 0.9987], ["Si", 0.0247, 0.7272, 0.9949], ["Si", 0.2238, 0.5164, 0.002], ["Si", 0.523, 0.2267, 0.0022], ["Si", 0.7226, 0.0162, 0.0024], ["Si", 0.5292, 0.7293, 0.0039], ["Si", 0.7363, 0.5174, 0.0031], ["O", 0.5947, 0.9886, 0.745], ["Ta", 0.5822, 0.3926, 0.8277], ["O", 0.8448, 0.9606, 0.5415], ["O", 0.2092, 0.3526, 0.5577], ["O", 0.4837, 0.5329, 0.919], ["O", 0.7876, 0.6573, 0.664], ["O", 0.5158, 0.9884, 0.59], ["Ta", 0.1303, 0.4809, 0.8488], ["O", 0.9773, 0.5382, 0.4746], ["O", 0.2812, 0.4376, 0.9631], ["O", 0.3306, 0.5841, 0.7413], ["O", 0.4752, 0.3349, 0.8682], ["O", 0.881, 0.2176, 0.6557], ["N", 0.6071, 0.5878, 0.613], ["O", 0.8253, 0.9552, 0.6438], ["N", 0.6578, 0.1247, 0.5342], ["O", 0.9297, 0.5539, 0.7236], ["Ta", 0.6897, 0.9269, 0.603], ["O", 0.2683, 0.2415, 0.8981], ["Al", 0.5297, 0.4249, 0.5068], ["O", 0.7238, 0.145, 0.4524], ["Ta", 0.7668, 0.2636, 0.7681], ["Ta", 0.1735, 0.7426, 0.5244], ["O", 0.8633, 0.2158, 0.8754], ["O", 0.6204, 0.8808, 0.8143], ["N", 0.1802, 0.3287, 0.8209], ["O", 0.9484, 0.025, 0.4755], ["Al", 0.3678, 0.6357, 0.8948], ["O", 0.9467, 0.2801, 0.9576], ["Ta", 0.0812, 0.4492, 0.5818], ["N", 0.7639, 0.8202, 0.4726], ["O", 0.3443, 0.5194, 0.6192], ["O", 0.2288, 0.1418, 0.6483], ["O", 0.1411, 0.9038, 0.5499], ["Ta", 0.3621, 0.652, 0.796], ["Ta", 0.3502, 0.5609, 0.6829], ["O", 0.4849, 0.5079, 0.8025], ["O", 0.9954, 0.7627, 0.5166], ["Ta", 0.4848, 0.4739, 0.591], ["O", 0.4198, 0.7134, 0.6691], ["O", 0.8295, 0.1213, 0.7966], ["N", 0.8624, 0.3644, 0.4467], ["Ta", 0.0269, 0.0252, 0.5378], ["O", 0.6307, 0.6218, 0.986], ["O", 0.6139, 0.8375, 0.6423], ["N", 0.0096, 0.4455, 0.8911], ["Ta", 0.0892, 0.259, 0.7741], ["N", 0.0128, 0.0964, 0.5918], ["O", 0.1234, 0.6162, 0.9847], ["Ta", 0.463, 0.8788, 0.8364], ["O", 0.6256, 0.6272, 0.4398], ["O", 0.1575, 0.2472, 0.7214], ["O", 0.6368, 0.8603, 0.5444], ["N", 0.4534, 0.3178, 0.5445], ["Ta", 0.8347, 0.8455, 0.9196], ["O", 0.0254, 0.0572, 0.6906], ["Al", 0.6904, 0.8487, 0.764], ["O", 0.3602, 0.8741, 0.4382], ["O", 0.0172, 0.7901, 0.6782], ["Ta", 0.2094, 0.1438, 0.8512], ["O", 0.2916, 0.747, 0.9203], ["Ta", 0.8748, 0.3637, 0.9114], ["Ta", 0.0016, 0.619, 0.6725], ["Ta", 0.0498, 0.1727, 0.6411], ["O", 0.2963, 0.9869, 0.957], ["O", 0.7369, 0.4408, 0.7857], ["O", 0.9367, 0.3348, 0.7674], ["Ta", 0.8633, 0.5643, 0.7776], ["O", 0.1596, 0.5993, 0.5552], ["O", 0.3702, 0.1653, 0.7497], ["Ta", 0.3167, 0.2144, 0.6923], ["O", 0.0789, 0.0789, 0.8819], ["O", 0.4697, 0.9302, 0.8914], ["N", 0.3871, 0.0879, 0.5397], ["O", 0.6237, 0.1221, 0.9888], ["Ta", 0.2946, 0.2342, 0.524], ["O", 0.3247, 0.0314, 0.8363], ["Ta", 0.7189, 0.2646, 0.6506], ["O", 0.3393, 0.3757, 0.6841], ["O", 0.6781, 0.1193, 0.6181], ["O", 0.4653, 0.4517, 0.4591], ["O", 0.2957, 0.27, 0.4669], ["N", 0.8028, 0.5932, 0.5399], ["O", 0.2772, 0.4991, 0.8836], ["O", 0.9555, 0.3803, 0.5484], ["O", 0.7636, 0.9578, 0.9566], ["Ta", 0.9172, 0.9274, 0.6901], ["O", 0.4929, 0.5505, 0.5393], ["Al", 0.3809, 0.8722, 0.9335], ["O", 0.7283, 0.7139, 0.9045], ["O", 0.1368, 0.145, 0.5192], ["Ta", 0.4673, 0.9272, 0.5316], ["N", 0.6016, 0.2442, 0.7918], ["O", 0.4976, 0.8065, 0.9633], ["O", 0.7928, 0.7115, 0.7852], ["Ta", 0.5413, 0.1424, 0.7386], ["O", 0.1218, 0.1305, 0.9856], ["N", 0.9578, 0.7799, 0.95], ["Ta", 0.7206, 0.017, 0.4918], ["O", 0.4839, 0.1593, 0.6812], ["O", 0.7963, 0.7746, 0.5904], ["O", 0.476, 0.2815, 0.9568], ["Ta", 0.8255, 0.768, 0.527], ["Ta", 0.7818, 0.589, 0.6063], ["O", 0.5639, 0.3169, 0.6145], ["O", 0.991, 0.5473, 0.8148], ["Ta", 0.9308, 0.0836, 0.8456], ["Ta", 0.6606, 0.5565, 0.9155], ["O", 0.2037, 0.7123, 0.4673], ["O", 0.1288, 0.1273, 0.4343], ["O", 0.5293, 0.5224, 0.6907], ["N", 0.0739, 0.1103, 0.804], ["N", 0.5437, 0.9725, 0.4768], ["O", 0.3695, 0.8196, 0.7848], ["O", 0.2093, 0.6214, 0.8195], ["O", 0.0828, 0.3438, 0.6289], ["N", 0.7004, 0.2359, 0.7138], ["O", 0.775, 0.4149, 0.6285], ["N", 0.9765, 0.5689, 0.6162], ["Ta", 0.8492, 0.4472, 0.5063], ["Ta", 0.5394, 0.169, 0.5725], ["O", 0.8809, 0.9323, 0.8684], ["O", 0.3454, 0.8054, 0.531], ["N", 0.7729, 0.4689, 0.9524], ["O", 0.6876, 0.3895, 0.5074], ["O", 0.165, 0.58, 0.6786], ["N", 0.4464, 0.7049, 0.8496], ["Ta", 0.3729, 0.364, 0.9187], ["Ta", 0.5977, 0.6779, 0.6754], ["O", 0.6217, 0.7436, 0.7281], ["O", 0.826, 0.9097, 0.7379], ["N", 0.7097, 0.4474, 0.8721]]}, "definitions": "The barrier for holes is the channel's valence edge less the insulator's, and that for electrons is the insulator's conduction edge less the channel's. By our own rule, the glass's valence edge passes over one filled level for every 20 anions, which in oxides usually puts it 0.2 to 0.7 eV under the highest, and with nitrogen can put it further. Its conduction edge passes over up to as many empty levels that are spread over fewer than ten atoms.", "run_times": ["r²SCAN and HSE06 on the channel's crystal in our DFT code (8 atoms): 26 s on 16 vCPUs (Intel Xeon).", "melt, quench and vibrations of the glass with PET-MAD, 6 runs (102 atoms): 2,300 to 2,448 s each on 4 vCPUs (AMD EPYC).", "r²SCAN relaxation of the glass in our DFT code, 6 runs (102 atoms): 252 to 1,337 s each on 16 vCPUs (AMD EPYC, Intel Xeon).", "levels of the glass in our DFT code, once with HSE06 and twice with dielectric-dependent PBE0, 6 runs (102 atoms): 304 to 1,390 s each on 16 vCPUs (AMD EPYC, Intel Xeon).", "melt and quench of the insulator on the channel with PET-MAD, 10 runs (220 atoms): 478 to 1,344 s each on 16 vCPUs (AMD EPYC, Intel Xeon).", "r²SCAN relaxation of the stack in our DFT code, 10 runs (220 atoms): 142 to 582 s each on 16 vCPUs (AMD EPYC, Intel Xeon)."]}